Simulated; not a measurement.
{"formula": "GaAl2VO6", "space_group": "R3", "property": "infrared spectrum", "method": {"name": "r²SCAN+U (U = 1 eV on V), from the harmonic vibrations at Γ and the Born charges, with those charges from Berry phases, and with the electronic permittivity in HSE06", "program": "dft", "known_error": "In our tests of r²SCAN on 200 measured infrared and Raman lines of 41 crystals, half of the frequencies were within 1.6% and nine in ten within 7%, soft ones worst, but no intensity was compared with a measurement; none of those tests was on a magnet."}, "notes": ["In our tests HSE06's electronic permittivity was 5% below the measured one in MnO, and 7 to 25% below PBEsol+U's in four oxides.", "By symmetry, the optical modes are 9A + 9E, seen in both Raman and infrared spectra.", "Only a few kinds of bond are examined in naming a mode's motion, so it may also stretch others.", "The magnetic order has less symmetry than the atoms, and the modes are averaged over its domains, so any splitting that it causes is left out.", "The lines are at their harmonic, transverse frequencies. Stability away from Γ wasn't calculated. Intensities are areas, averaged over directions and for a mole of the formula as it's written. A relative one has the largest as 100. Brackets give the direction of the field that is absorbed. Only the main shares of the kinetic energy are given.", "The remaining notes are on the crystal's structure and ground state.", "In our tests on oxides, the gap in r²SCAN with a U missed measured ones by 0.5 eV on average, and was about as often too wide as too narrow.", "r²SCAN+U can choose the wrong magnetic order, or give one to a crystal that really has none."], "caution": "Some of these results are doubtful; see the notes after them.", "structure": {"cell": {"a": 4.907, "c": 13.226}, "sites": [["Ga", "3a", 0, 0, 0], ["Al", "3a", 0, 0, 0.2067], ["Al", "3a", 0, 0, 0.71], ["V", "3a", 0, 0, 0.5021], ["O", "9b", 0.0366, 0.6849, 0.2761], ["O", "9b", 0.0447, 0.353, 0.7755]], "relaxed_in": "r²SCAN+U (U = 1 eV on V)", "starting_structure": "a calculated one from the Alexandria database"}, "values": {"infrared_active_lines": 18, "strongest_line_cm-1": 523, "its_intensity_km_per_mol": 2217, "total_intensity_km_per_mol": 8720, "highest_polar_longitudinal_frequency_cm-1": 815, "lines": [{"frequency_cm-1": 214, "symmetry": "A (∥ c)", "relative_intensity": 3, "raman_active": true, "kinetic_energy": "Ga 56%, V 20%, Al 19%"}, {"frequency_cm-1": 249, "symmetry": "E (⊥ c)", "relative_intensity": 21, "raman_active": true, "kinetic_energy": "Ga 53%, O 32%", "motion": "stretches Ga–O"}, {"frequency_cm-1": 297, "symmetry": "A (∥ c)", "relative_intensity": 30, "raman_active": true, "kinetic_energy": "V 42%, O 36%"}, {"frequency_cm-1": 328, "symmetry": "E (⊥ c)", "relative_intensity": 21, "raman_active": true, "kinetic_energy": "O 37%, Al 32%, V 30%"}, {"frequency_cm-1": 332, "symmetry": "E (⊥ c)", "relative_intensity": 4, "raman_active": true, "kinetic_energy": "O 82%"}, {"frequency_cm-1": 385, "symmetry": "E (⊥ c)", "relative_intensity": 8, "raman_active": true, "kinetic_energy": "O 57%, Al 30%"}, {"frequency_cm-1": 387, "symmetry": "A (∥ c)", "relative_intensity": 44, "raman_active": true, "kinetic_energy": "Al 63%, O 36%", "motion": "stretches Al–O"}, {"frequency_cm-1": 400, "symmetry": "E (⊥ c)", "relative_intensity": 14, "raman_active": true, "kinetic_energy": "O 63%, Al 22%"}, {"frequency_cm-1": 470, "symmetry": "A (∥ c)", "relative_intensity": 4, "raman_active": true, "kinetic_energy": "O 49%, Al 43%", "motion": "stretches Al–O"}, {"frequency_cm-1": 480, "symmetry": "E (⊥ c)", "relative_intensity": 86, "raman_active": true, "kinetic_energy": "Al 47%, O 38%"}, {"frequency_cm-1": 514, "symmetry": "A (∥ c)", "relative_intensity": 2, "raman_active": true, "kinetic_energy": "O 68%, Al 22%"}, {"frequency_cm-1": 523, "symmetry": "E (⊥ c)", "relative_intensity": 100, "raman_active": true, "kinetic_energy": "O 66%, Al 32%", "motion": "stretches Al–O"}, {"frequency_cm-1": 545, "symmetry": "A (∥ c)", "relative_intensity": 38, "raman_active": true, "kinetic_energy": "O 77%"}, {"frequency_cm-1": 585, "symmetry": "E (⊥ c)", "relative_intensity": 15, "raman_active": true, "kinetic_energy": "O 93%"}, {"frequency_cm-1": 599, "symmetry": "A (∥ c)", "relative_intensity": 2, "raman_active": true, "kinetic_energy": "O 97%", "motion": "stretches Al–O"}, {"frequency_cm-1": 655, "symmetry": "A (∥ c)", "relative_intensity": 1, "raman_active": true, "kinetic_energy": "O 98%", "motion": "stretches Ga–O"}, {"frequency_cm-1": 692, "symmetry": "E (⊥ c)", "relative_intensity": 1, "raman_active": true, "kinetic_energy": "O 96%", "motion": "stretches Al–O"}, {"frequency_cm-1": 725, "symmetry": "A (∥ c)", "relative_intensity": 0, "raman_active": true, "kinetic_energy": "O 98%", "motion": "stretches Al–O"}]}, "ground_state": {"method": "r²SCAN+U", "program": "dft", "energy_above_hull_meV_per_atom": 38, "magnetic_order": "antiferromagnetic"}, "notes_on_the_results": {"notes": ["The second strongest line, at 480 cm⁻¹, is 86% as strong as the strongest, so a small error could make them change places.", "The Born charges, as means over directions and each element's atoms, are 3.40 for Ga, 3.07 for Al, 3.52 for V and −2.18 for O. A line's dipole needn't follow from the mean Born charges, since their principal values run from −2.99 to −1.60 for O."]}, "run_times": {"this_property": ["r²SCAN+U finite-difference Γ-point phonons with their ground state (20 atoms, 80 k-points, spin-polarised): 21 min on 16 vCPUs (Intel Xeon).", "r²SCAN+U single point with Berry-phase polarisation, 61 runs (20 atoms, 144 k-points, spin-polarised): 32 to 79 s each on 16 vCPUs (Intel Xeon), summing to 50 min.", "HSE06 single point (20 atoms, 24 k-points, spin-polarised): 4.2 min on 16 vCPUs (Intel Xeon).", "HSE06 DFPT permittivity and Born charges with their ground state (20 atoms, 24 k-points, further k-points of its own for the field's response, spin-polarised): 6.9 min on 16 vCPUs (Intel Xeon).", "Together these used 22 vCPU-hours."]}}